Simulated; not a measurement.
{"formula": "InRhF6", "space_group": "C2/m", "property": "refractive index and optical absorption", "method": {"name": "r²SCAN+rVV10 by independent particles, moved to HSE06's gap, without excitons, local fields, phonons or spin–orbit coupling", "program": "dft", "known_error": "In our tests on 54 crystals with direct gaps over 1.2 eV, it missed the refractive index measured below the gap by 3% on average, while Abbe numbers were about a quarter too high, and absorption near the edge was often only half the measured."}, "notes": ["Local fields would lower the index and the absorption most for light polarised perpendicular to its layers. In our tests on four layered semiconductors, that index less the one within the layers was 0.2 to 0.6 too high, so a large birefringence may be half the real one, and a small one many times too small or of the wrong sign.", "If this gap lies between the filled and the empty d levels of Rh, excitations within that shell can absorb light far below it.", "The onsets share the error of HSE06's gap. In our tests on 13 compounds of Ru, Rh or Os without moments, to which it gave under 2.3 eV, HSE06's gap was always wider than the measured one, by 0.35 eV on average.", "Coordinates of k are in the reciprocal axes of the conventional cell.", "The remaining notes are on the crystal's structure and ground state.", "In our tests on compounds of Rh, Ir, Pd, Pt or Au with oxygen or a halogen, the gap in r²SCAN+rVV10 was typically 30 to 50% narrower than HSE06's, which may itself be too wide."], "structure": {"cell": {"a": 5.138, "b": 8.075, "c": 5.105, "beta": 102.98}, "sites": [["In", "2a", 0, 0, 0], ["Rh", "2d", 0, 0.5, 0.5], ["F", "4i", 0.2292, 0, 0.718], ["F", "8j", 0.2223, 0.3422, 0.7536]], "relaxed_in": "r²SCAN+rVV10", "starting_structure": "a calculated one from the Alexandria database"}, "values": {"refractive_index_at_long_wavelengths": 1.66, "electronic_permittivity": 2.74, "refractive_index_at_589_nm": 1.68, "refractive_index_at_589_nm_by_polarisation": {"along b": 1.61, "at 37° from a": 1.68, "at 50° from c": 1.75}, "birefringence_at_long_wavelengths": 0.124, "birefringence_at_589_nm": 0.136, "abbe_number": 38, "onset_of_direct_absorption_at_1_per_μm_eV": 4.18, "onset_above_band_gap_eV": 0.17, "onset_of_direct_absorption_at_10_per_μm_eV": 4.59, "direct_absorption_at_589_nm_per_μm": 0, "efficiency_of_an_ideal_solar_cell_0.5_μm_thick_by_direct_absorption_percent": 0.0}, "ground_state": {"method": "r²SCAN+rVV10", "program": "dft", "energy_above_hull_meV_per_atom": 79, "magnetic_order": "none"}, "notes_on_the_results": {"notes": ["Every transition is moved up by 1.82 eV, which makes the least direct gap 4.06 eV, as in HSE06. The band gap in HSE06 is 4.01 eV, and without phonons nothing is absorbed between the two.", "The transition across r²SCAN+rVV10's least direct gap, at a point near k = (0.47, 0, −0.48), is forbidden or nearly so: its Kane energy 2|p|²/m is under 0.01 eV. No transition at that point up to 3.0 eV higher has a mean Kane energy of 1 eV.", "Some polarisation reaches 1 per μm at 4.15 eV, and at 4.34 eV all of them do, a spread of 0.19 eV. The first polarisation lies along b and the last at 6° from a, 90° apart.", "Up to 11 eV, the mean ε₂, smoothed by 0.1 eV, has peaks of 1.3 at 4.7 eV, 4.0 at 8.2 eV and 4.6 at 8.7 eV."]}, "run_times": {"this_property": ["HSE06 single point with band energies (8 atoms, 100 k-points, bands at 6 k-points): 14 s on 16 vCPUs (AMD EPYC).", "r²SCAN+rVV10 single point with independent-particle optics (8 atoms, 180 k-points, 65 bands, k·p interpolation between the k-points): 27 s on 4 vCPUs (AMD EPYC).", "r²SCAN+rVV10 single point with independent-particle optics (8 atoms, 180 k-points, 1 k-point for the optics, 17 empty bands): 15 s on 4 vCPUs (AMD EPYC).", "Together these used 6.5 vCPU-minutes."]}}